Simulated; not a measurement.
{"formula": "B6O", "space_group": "Cmcm", "property": "spin–orbit splittings at the band edges", "method": {"name": "r²SCAN with spin–orbit coupling", "program": "dft", "known_error": "In our tests on 11 semiconductors with no atom heavier than tellurium, r²SCAN's split-off energies were typically 5% under the measured ones (in Carrier and Wei, arXiv:cond-mat/0403409), while its gaps are usually too narrow, and its spin splittings have had only one test against measurement (Sakano et al., arXiv:1205.3005)."}, "notes": ["The bands, and so the gap, were made self-consistent with spin–orbit coupling, with no atom moved.", "The crystal has an inversion, which with time reversal keeps every level twofold, so no band's spins are split.", "Coordinates of k are in the reciprocal axes of the conventional cell.", "The remaining notes are on the crystal's structure and ground state.", "The gap in r²SCAN is typically 20 to 30% too narrow, by our tests."], "structure": {"cell": {"a": 5.372, "b": 8.749, "c": 8.704}, "sites": [["B", "8f", 0, 0.0494, 0.0834], ["B", "8f", 0, 0.2559, 0.0876], ["B", "8g", 0.1653, 0.3242, 0.25], ["B", "8g", 0.1658, 0.9875, 0.25], ["B", "16h", 0.2373, 0.3454, 0.6492], ["O", "8f", 0, 0.3403, 0.561]], "relaxed_in": "r²SCAN", "starting_structure": "a calculated one from the Open Quantum Materials Database"}, "values": {"r²SCAN_gap_without_the_coupling_eV": 2.08, "r²SCAN_gap_with_the_coupling_eV": 2.08, "valence_top_at": "near k = (0, 1, 0.38)", "conduction_bottom_at": "zone-boundary point k = (0, 1, 0)", "valence_spin_splitting_meV": 0, "valence_spin_splitting_coefficient_α_eV_Å": 0, "conduction_spin_splitting_meV": 0, "conduction_spin_splitting_coefficient_α_eV_Å": 0}, "ground_state": {"method": "r²SCAN", "program": "dft", "energy_above_hull_meV_per_atom": 0, "magnetic_order": "none"}, "notes_on_the_results": {"notes": ["Without the coupling, neither edge is a threefold level that lies clear of the other bands, so no split-off energy is given."]}, "run_times": {"this_property": ["r²SCAN+SOC single point with band energies (28 atoms, 48 k-points, with a search for the band edges over many further k-points): 19 s on 16 vCPUs (AMD EPYC)."]}}